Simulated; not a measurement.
{"formula": "Pb6O4(BO3)(NO3)", "space_group": "Pmmn", "property": "orbital make-up of the electronic states", "method": {"name": "r²SCAN+rVV10, with Löwdin's projections of the states", "program": "our DFT code", "known_error": "In our tests on 61 crystals, our DFT code and VASP agreed within 0.05 eV on a centre and 1 point on a share nine times in ten, but another choice of orbitals often changes a share by 10 to 60% of itself, and typically moves a centre by 0.1 eV, or by 0.3 for an early metal's d and 0.7 for a metal's p."}, "notes": ["Our DFT code projects the states on free atoms' orbitals, made orthogonal by Löwdin's method, and our own script averages over energy, so counts and shares are approximate.", "A shell's centre is the mean energy of the middle 80% of its filled states, over all its element's atoms, and its marks are the means around their 10% and 90% points. Its count includes its share of the bonds, so a formally empty shell has one too.", "What a shell has below the lowest energy that is counted, as in the 2s bands of N, O and F, is left out, so its count can be short.", "Energies are from the valence-band top, and states are counted down to −12 eV, or −17 for Pb 6s. A shell may have gaps between its marks, so its centre is a mean and needn't be a level. Weight in a distant band can pull a mark far out, and the centre too.", "The shares of the highest filled and the lowest empty state are means over any states that are degenerate with them. Those within 0.3 eV can differ, since a flatter band nearby can outweigh that state.", "The rest of the states lies in shells that aren't named, such as most elements' outer s, or in no orbital, as between the atoms.", "These states are calculated without spin–orbit coupling, which would split Pb 6p.", "The remaining notes are on the crystal's structure and ground state.", "The gap in r²SCAN+rVV10 is typically 20 to 30% too narrow, by our tests."], "structure": {"origin_choice": 2, "cell": {"a": 5.714, "b": 9.388, "c": 11.271}, "sites": [["Pb", "2a", 0.25, 0.25, 0.1324], ["Pb", "2b", 0.25, 0.75, 0.6445], ["Pb", "4e", 0.25, 0.0096, 0.38], ["Pb", "4e", 0.25, 0.0573, 0.8223], ["B", "2a", 0.25, 0.25, 0.5731], ["N", "2b", 0.25, 0.75, 0.0923], ["O", "2a", 0.25, 0.25, 0.4486], ["O", "2b", 0.25, 0.75, 0.205], ["O", "4e", 0.25, 0.1199, 0.6281], ["O", "4e", 0.25, 0.634, 0.0378], ["O", "8g", 0.0024, 0.1023, 0.2449]], "relaxed_in": "r²SCAN+rVV10", "starting_structure": "a measured one from the Crystallography Open Database"}, "values": {"filled_shells": {"Pb 6s": {"electrons_per_atom": 1.7, "centre_eV": -5.71, "lower_mark_eV": -7.8, "upper_mark_eV": -0.7}, "Pb 6p": {"electrons_per_atom": 1.1, "centre_eV": -2.6, "lower_mark_eV": -5.8, "upper_mark_eV": -0.7}, "B 2p": {"electrons_per_atom": 1.1, "centre_eV": -4.37, "lower_mark_eV": -6.2, "upper_mark_eV": -2.9}, "N 2p": {"electrons_per_atom": 1.8, "centre_eV": -8.83, "lower_mark_eV": -9.2, "upper_mark_eV": -8.1}, "O 2p": {"electrons_per_atom": 4.8, "centre_eV": -2.95, "lower_mark_eV": -7.5, "upper_mark_eV": -0.9}}, "shares_within_0.3_eV_of_the_valence_band_top_percent": {"O 2p": 62, "Pb 6s": 24, "Pb 6p": 12, "the rest": 2}, "shares_within_0.3_eV_of_the_conduction_band_bottom_percent": {"O 2p": 39, "N 2p": 29, "Pb 6p": 25, "the rest": 6}, "shares_of_the_highest_filled_state_percent": {"O 2p": 63, "Pb 6s": 25, "Pb 6p": 10, "the rest": 2}, "shares_of_the_lowest_empty_state_percent": {"O 2p": 35, "Pb 6p": 30, "N 2p": 29, "B 2p": 1, "the rest": 6}}, "ground_state": {"method": "r²SCAN+rVV10", "program": "our DFT code", "energy_above_hull_meV_per_atom": 0, "magnetic_order": "none"}, "run_times": {"this_property": ["Our DFT code, r²SCAN+rVV10 single point with density of states (36 atoms, 45 k-points, 300-point k-mesh for the density of states): 84 s on 16 vCPUs (AMD EPYC)."]}}